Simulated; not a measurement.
{"formula": "KPtNpS3", "space_group": "Cmcm", "property": "orbital make-up of the electronic states", "method": {"name": "r²SCAN, with Löwdin's projections of the states", "program": "our DFT code", "known_error": "In our tests on 61 crystals, our DFT code and VASP agreed within 0.05 eV on a centre and 1 point on a share nine times in ten, but another choice of orbitals often changes a share by 10 to 60% of itself, and typically moves a centre by 0.1 eV, or by 0.3 for an early metal's d and 0.7 for a metal's p."}, "notes": ["Our DFT code projects the states on free atoms' orbitals, made orthogonal by Löwdin's method, and our own script averages over energy, so counts and shares are approximate.", "A shell's centre is the mean energy of the middle 80% of its filled states, over all its element's atoms, and its marks are the means around their 10% and 90% points. Its count includes its share of the bonds, so a formally empty shell has one too.", "Energies are from the Fermi level, and states are counted down to −12 eV, or −17 for K 3p, Np 6d and S 3p. A shell may have gaps between its marks, so its centre is a mean and needn't be a level. Weight in a distant band can pull a mark far out, and the centre too.", "In reality the 5f states of Np are much changed by spin–orbit coupling and by correlation, which are left out, so their figures are only a rough guide.", "Densities of states are of both spins, and are converged to about 5%, except beside narrow peaks and in dips. Those at the Fermi level are averaged over about 0.1 eV, so beside a steep edge they take in its tail.", "The empty d shell of K isn't projected on, though those of Ca, Sr and Ba are. So the other atoms' figures take in part of that weight, and can read up to about a fifth higher than they would beside one of those three.", "The rest of the states lies in shells that aren't named, such as most elements' outer s, or in no orbital, as between the atoms. Most metals' empty p shells aren't projected on, so their neighbours' counts and shares take in part of that weight.", "The d shell of Np is wide enough to take in part of the neighbours' states, so its weight in the filled states and at the Fermi level can be too high.", "These states are calculated without spin–orbit coupling, which would split Pt 5d.", "The remaining notes are on the crystal's structure and ground state.", "A partly filled 5f shell has several states in r²SCAN, and a calculation can end in one that is up to 0.1 eV per atom above the lowest, with another gap and another ranking of the magnetic orders.", "The ground state's moments on neptunium are the spins alone, without the orbital moments that spin–orbit coupling brings. The real moments on neptunium, and their order, may be quite different, or they may vanish.", "r²SCAN puts the filled 5f levels of neptunium too high and the empty ones too low, which can close a gap.", "r²SCAN can give a metal moments that are too large, or that the real one lacks, and can choose the wrong order."], "caution": "The crystal's structure or ground state is in some doubt; see the notes after the results.", "structure": {"cell": {"a": 3.83, "b": 14.435, "c": 10.339}, "sites": [["K", "4c", 0, 0.2527, 0.25], ["Pt", "4c", 0, 0.5302, 0.25], ["Np", "4a", 0, 0, 0], ["S", "4c", 0, 0.9342, 0.25], ["S", "8f", 0, 0.3718, 0.5575]], "relaxed_in": "r²SCAN", "starting_structure": "a calculated one from the Alexandria database"}, "values": {"filled_shells": {"K 3p": {"electrons_per_atom": 6.0, "centre_eV": -13.97, "lower_mark_eV": -14.2, "upper_mark_eV": -13.7}, "Pt 5d": {"electrons_per_atom": 8.7, "centre_eV": -3.21, "lower_mark_eV": -5.4, "upper_mark_eV": -0.7}, "Np 6d": {"electrons_per_atom": 2.5, "centre_eV": null, "lower_mark_eV": null, "upper_mark_eV": -1.1}, "Np 5f": {"electrons_per_atom": 4.0, "centre_eV": -0.85, "lower_mark_eV": -2.3, "upper_mark_eV": -0.3}, "S 3p": {"electrons_per_atom": 4.5, "centre_eV": -3.19, "lower_mark_eV": -5.5, "upper_mark_eV": -0.9}}, "states_at_the_fermi_level_per_eV_per_atom": 0.31, "mean_states_per_eV_per_atom_in_ranges_from_the_fermi_level": {"−1.5 to 0 eV": 0.92, "−0.3 to 0 eV": 0.55, "0 to 0.3 eV": 0.31, "0 to 1.5 eV": 0.42}, "shares_at_the_fermi_level_percent": {"Np 5f": 33, "S 3p": 33, "Pt 5d": 27, "Np 6d": 3, "the rest": 4}, "states_at_the_fermi_level_per_eV_per_atom_of_its_element": {"Pt 5d": 0.5, "Np 6d": 0.05, "Np 5f": 0.61, "S 3p": 0.2}}, "ground_state": {"method": "r²SCAN", "program": "our DFT code", "energy_above_hull_meV_per_atom": 120, "magnetic_order": "antiferromagnetic", "kind_of_order_is_decided_in_this_method": false}, "notes_on_the_results": {"notes": ["Part of Np 6d lies far down, among the s bands, which pull its lower mark down to −12.9 eV, and can pull its centre too, which comes out at −4.44 eV, so neither is given as a value.", "Within 1.5 eV of the Fermi level the density of states, per eV and atom and averaged over about 0.1 eV, is highest (1.52) at −0.55 eV. It stays above half of that from −1.08 to −0.28 eV. Within 1.5 eV of the Fermi level it is lowest (0.019) at +0.65 eV.", "The remaining notes are on the crystal's structure and ground state.", "The magnetic order is undecided, since the lowest states are too close to rank with confidence.", "Spin–orbit coupling takes the ground state's density of states at the Fermi level from 0.31 to 0.46 per eV per atom."]}, "run_times": {"this_property": ["Our DFT code, r²SCAN single point with density of states (24 atoms, 108 k-points, 595-point k-mesh for the density of states, spin-polarised): 4.8 min on 16 vCPUs (Intel Xeon)."]}}